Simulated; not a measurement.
{"film": "amorphous In–Ga–Zn oxide (In:Ga:Zn = 2:1:2)", "defect": "one N in place of an O", "series": "N atoms in place of O in amorphous In–Ga–Zn oxide (In:Ga:Zn = 2:1:2), from site to site", "method": "Plane-wave PAW DFT in our DFT code, at the one k-point (¼, ¼, ¼) and at the film's own fixed lattice. r²SCAN found the structures, with the middle of a smooth cutoff at 330 eV in the searches and then at 540 eV. HSE06, DD-PBE0 and HISS are single points at those structures, at 510 eV. DD-PBE0 has 1/ε∞ = 0.265 of exact exchange, by the film's calculated ε∞, and HISS is a double range-separated hybrid. An even number of electrons was relaxed without spin, and then tested for a lower magnetic state in r²SCAN, but not in the hybrids. \"HSE06, relaxed\" is no single point, but has each structure converged again in HSE06. At each charge DFT relaxed starting structures about the site. Where a first round of those gave a form of the wanted sort, with an even number of electrons, a learned potential proposed more. The lowest form of that sort was taken, which needn't be the lowest in the cell. Where hops were searched, it then settled, step by step, into any lower minimum that it reaches with its charge kept, either over less than 0.2 eV or, if that minimum is no hop away, by a way no higher than its lowest hop. The film wasn't annealed about it. At −1 it's the ion N³⁻ at the chosen O's site, or within 2.5 Å of it. At 0 that N has one hole, and at +1 it's bonded to a neighbouring O, wherever the two then lie. A lone N with two holes, or one that is bonded to several O, wasn't searched. A single hole counts as trapped if two atoms have at least 0.45 of its spin in r²SCAN, by Hirshfeld's moments. r²SCAN tends to spread a hole, and to distort the film too little about it. It may find none where a hybrid would, and the hybrids' single points may bind one too weakly. That, or a missed form, would make the correlation energy U too low. A formation energy has the Fermi level at the same method's conduction edge, counts N from ½N₂ and O from ½O₂ at rest, and has Kumagai and Oba's correction for a charge's images. A level (q/q′) is the Fermi level at which those charges' lowest forms tie. Unless they say otherwise, levels are counted from the same method's conduction edge in the perfect cell, with its atoms at rest, so a positive one is in the band. The valence edge is that cell's highest filled level, and a level under it means that the holes would rather be in the band. Two charges' forms may lie at different places, and what is calculated from both then includes the energy of that move. The edges are from a 2×2×2 mesh through Γ. Electrons that spread over more than a quarter of the atoms are the band's, and give no value. Atoms' charges and spins, lengths and harmonic wavenumbers are r²SCAN's, the last with all but the defect's own atoms held. A free energy adds the ideal gases, those atoms' modes and an O₂'s spin states, less the chosen O's three modes for each O of the film that those atoms include or replace, and no other change in the film's vibrations or edges. To see whether the glass itself had relaxed, each of r²SCAN's forms was undone and relaxed, which can miss a gain. A form one hop away wasn't, and may include one. It's the end of a hop that was recorded, and others may end lower. In, Ga and Zn count as bonded to O, F or N within 2.65, 2.35 and 2.5 Å, and to Cl within 0.35 more. Two anions are bonded within 2.1 Å, or 2.3 with Cl. A metal's count of O leaves out an added O₂. Its bond to O is broken or made if it passes that length by 0.15 Å on both sides. Coordinates are in Å from the middle of the defect's anions, or from the O that has most of a lone hole, as are a form's distances to the chosen site and to other forms. The film's change leaves out any atom that is added or taken out, with its bonds.", "film's_making": "The film is modelled by 7 cubic, periodic and stoichiometric cells of 161 atoms, with no surface and no hydrogen of their own. A learned potential cooled each from a melt, at 10 K/ps from 1,900 to 700 K, at no pressure. 1 more of this film's cells was dropped for beginning to crystallise. r²SCAN relaxed the cells to zero pressure, though a cube keeps a shear stress of about 1 GPa, and aged them: it put a vacancy (neutral, and +2) or a proton at each O, or a hydride beside each metal atom, relaxed, undid that and relaxed again, and kept any form that was over 0.04 eV lower with no O–O or metal–metal bond. A wider search can still find lower ones. A sputtered or ALD film isn't made so, and its structure may differ.", "known_errors": "At 30 sites of ten such defects in three compositions, r²SCAN's search was repeated with up to twice the starts and other random shakes. Of their 55 forms, 51 kept their energy within 0.05 eV. The other four differed by 0.3 to 0.5 eV (20 to 35% of r²SCAN's mean gap), two each way, so a search can miss a lower form. In cells four times as large, relaxed again in r²SCAN at the lower cutoff and with no new search, 55 formation energies moved by 0.13 eV, and 39 levels by 0.12 (root mean squares; both about 9% of that gap). Those of charged added O, of two holes and of two trapped electrons moved by up to 0.5. At the same structures, 16 r²SCAN levels differed in VASP by 0.04 eV, and 47 formation energies by 0.08 (root mean squares; 3 and 6% of that gap). From each method's conduction edge, 27 two-electron levels of added O, and of N, F or Cl in an O's place, lay on average 0.60 eV higher in r²SCAN than in the RPA with G₀W₀'s edge, and 0.42 higher in HSE06 (20 and 14% of G₀W₀'s gap). DD-PBE0's and HISS's differed from the RPA's by 2 and 4% of it (root mean squares).", "lab_check": "No energy or level of this defect in an amorphous film was compared with a measurement, so those and their trends with composition are unchecked. In crystals, the enthalpies of making Zn₃N₂, GaN and InN from their metals' oxides and N₂, with O₂ given off, were compared with measured ones, at 298 K and with r²SCAN's harmonic modes. HSE06's were 8% too low (0.39 eV for each N; a root mean square), which misses our bar of 0.2 eV, DD-PBE0's 8%, r²SCAN's 6% and HISS's 3%. HSE06's changes between metals were off by 22% of the measured changes, within our bar of 50%. In crystalline ZnO, the (0/−1) level's depth under the conduction edge was compared with a measured optical threshold. HSE06's was 45% too shallow (0.95 eV), which misses our bar of 0.3 eV, r²SCAN's 72%, DD-PBE0's 30% and HISS's 27%, though a threshold can overstate a level's depth. There HSE06 puts most of the neutral form's hole on N, as is observed. The level's change between oxides is unchecked. HSE06's gap of amorphous InGaZnO₄ is 21% under measured ones, and DD-PBE0's and HISS's are 8 to 9% over.", "cell": {"atoms": "In28 Ga14 Zn28 O91", "side_Å": 12.76, "film's_density_g/cm³": 6.03}, "site": "cell 5, site 157 (InGaZn), an O that was chosen at random, apart from its cell's others", "that_O_in_the_perfect_film": {"its_metals_(and_how_many_O_each_has)": "Ga at 1.80 Å (4 O), Zn at 1.96 Å (4 O), In at 2.10 Å (5 O)", "Bader_charge_e": -1.29, "electron's_potential_energy_over_the_mean_at_O_eV": -0.21, "atoms_within_3.5_Å_of_it_xyz": "O 0.00 0.00 0.00; Ga -0.64 0.52 -1.60; Zn 0.95 1.59 0.64; In 1.45 -1.51 0.18; O -1.84 1.85 -1.24; O 1.12 -2.01 -1.87; O 1.31 1.17 2.47; O 0.76 -2.18 1.98; O 2.02 2.16 -0.83; O -1.54 -0.84 -2.57; O 0.26 1.08 -3.10; O -0.26 3.14 0.98; In 0.43 -0.58 3.24; Zn -2.18 2.53 0.55; Ga -0.66 -2.47 -2.25; O 3.33 -0.76 0.43; O -1.67 -1.47 2.67"}, "cell's_gap_eV": {"r²SCAN": 1.16, "HSE06": 2.26, "DD-PBE0": 3.1, "HISS": 3.17, "HSE06, relaxed": 2.3}, "calculated_static_permittivity_in_the_correction": 13.2, "charges": [{"charge": "+1", "starting_structures": "33, of which 1 shared their charge with a band, or had no bond to hold it", "it_is": "N bonded to an O", "bonds": ["O–N at 1.513 Å"], "its_anions": [{"atom": "O", "its_metals_(and_how_many_O_each_has)": "In at 2.20 Å (5 O), Zn at 2.34 Å (3 O)", "Bader_charge_e": -0.86}, {"atom": "N", "its_metals_(and_how_many_O_each_has)": "Zn at 1.87 Å (3 O), Ga at 1.88 Å (3 O), In at 2.16 Å (4 O)", "Bader_charge_e": -0.92}], "from_the_chosen_site_Å": 1.97, "film's_change": {"furthest_move": "O by 0.77 Å", "move_over_0.5_Å": "1 O and 2 Zn", "bonds_broken": "1 Ga–O", "bonds_made": "1 Ga–O and 1 Zn–O"}, "atoms_within_3.5_Å_xyz": "O 0.45 0.57 -0.21; N -0.45 -0.57 0.21; Zn -0.78 0.41 1.77; Ga -1.86 -0.57 -1.02; In 0.46 -2.42 0.85; In 0.31 1.42 -2.24; O -1.23 0.06 -2.62; Ga 2.16 2.33 0.44; O 2.40 -1.79 1.16; O -1.77 2.01 1.81; O -3.16 0.61 -0.47; O -0.13 -3.23 -1.10; O -0.14 0.03 3.48; O 1.53 2.87 -1.29", "its_own_atoms'_wavenumbers_cm⁻¹": [791, 716, 586, 377, 276, 166], "highest_filled_Kohn–Sham_level,_where_it's_over_the_valence_edge_and_lies_at_the_defect,_from_the_conduction_edge_eV": {"HSE06, relaxed": -2.04}, "formation_energy_eV": {"r²SCAN": 5.76, "HSE06": 5.91, "DD-PBE0": 6.3, "HISS": 6.54, "HSE06, relaxed": 5.92}, "of_which_the_images'_correction_in_r²SCAN_eV": 0.1, "to_add_for_a_free_energy_eV": {"against": "1 bar of N₂ and 0.2 bar of O₂"}}, {"charge": "0", "starting_structures": "6, of which 1 shared their charge with a band, or had no bond to hold it", "its_anions": [{"atom": "N", "its_metals_(and_how_many_O_each_has)": "Ga at 1.85 Å (3 O), Zn at 1.93 Å (3 O), In at 2.12 Å (4 O)", "Bader_charge_e": -1.17, "spin": 0.74}], "atoms_with_at_least_0.1_of_the_hole's_spin": [{"atom": "N", "its_metals_(and_how_many_O_each_has)": "Ga at 1.85 Å (3 O), Zn at 1.93 Å (3 O), In at 2.12 Å (4 O)", "Bader_charge_e": -1.17, "spin": 0.74, "is_the_defect's_own_atom": true}], "from_the_chosen_site_Å": 0.08, "film's_change": {"furthest_move": "In by 0.10 Å"}, "atoms_within_3.5_Å_xyz": "N 0.00 0.00 0.00; Ga -0.76 0.53 -1.60; Zn 0.83 1.59 0.70; In 1.36 -1.61 0.24; O -1.97 1.84 -1.20; O 1.07 -2.06 -1.86; O 1.92 2.16 -0.77; O 1.23 1.22 2.56; O 0.72 -2.20 2.10; O -1.63 -0.85 -2.58; O 0.13 1.12 -3.09; O -0.35 3.16 1.02; O 3.23 -0.80 0.48; In 0.40 -0.56 3.29; Ga -0.73 -2.45 -2.22; Zn -2.26 2.54 0.59", "formation_energy_eV": {"r²SCAN": 4.62, "HSE06": 4.72, "DD-PBE0": 4.72, "HISS": 4.76, "HSE06, relaxed": 4.71}}, {"charge": "−1", "starting_structures": "25", "it_is": "a nitride ion", "its_anions": [{"atom": "N", "its_metals_(and_how_many_O_each_has)": "Ga at 1.82 Å (3 O), Zn at 1.94 Å (3 O), In at 2.08 Å (4 O)", "Bader_charge_e": -1.53}], "from_the_chosen_site_Å": 0.23, "film's_change": {"furthest_move": "O by 0.15 Å"}, "atoms_within_3.5_Å_xyz": "N 0.00 0.00 0.00; Ga -0.46 0.56 -1.67; Zn 1.03 1.57 0.48; In 1.55 -1.39 0.05; O -1.64 2.01 -1.48; O 0.97 -2.17 1.88; O 1.47 1.28 2.37; In 0.60 -0.51 3.04; O 1.31 -2.02 -2.03; O -1.39 -0.78 -2.74; Zn -1.98 2.54 0.37; O 2.18 2.25 -0.94; O -1.49 -1.44 2.54; O -0.10 3.21 0.84; O -3.21 -0.78 0.59; Ga -0.49 -2.38 -2.38; O 0.44 1.11 -3.21", "its_own_atoms'_wavenumbers_cm⁻¹": [715, 526, 403], "highest_filled_Kohn–Sham_level,_where_it's_over_the_valence_edge_and_lies_at_the_defect,_from_the_conduction_edge_eV": {"r²SCAN": -0.43, "HSE06": -1.29, "DD-PBE0": -2.1, "HISS": -2.02, "HSE06, relaxed": -1.3}, "formation_energy_eV": {"r²SCAN": 4.36, "HSE06": 4.2, "DD-PBE0": 3.87, "HISS": 4.08, "HSE06, relaxed": 4.17}, "of_which_the_images'_correction_in_r²SCAN_eV": 0.12, "to_add_for_a_free_energy_eV": {"against": "1 bar of N₂ and 0.2 bar of O₂", "100 °C": -0.06}}], "between_the_charges'_forms_in_r²SCAN_Å": {"+1 and 0": 1.9, "+1 and −1": 2.2, "0 and −1": 0.3}, "levels_from_the_conduction_edge_eV": {"(+1/−1)": {"r²SCAN": -0.7, "HSE06": -0.85, "DD-PBE0": -1.21, "HISS": -1.23, "HSE06, relaxed": -0.87}, "(+1/0)": {"r²SCAN": -1.14, "HSE06": -1.19, "DD-PBE0": -1.58, "HISS": -1.78, "HSE06, relaxed": -1.21}, "(0/−1)": {"r²SCAN": -0.26, "HSE06": -0.51, "DD-PBE0": -0.85, "HISS": -0.69, "HSE06, relaxed": -0.54}}, "those_levels_over_the_valence_edge_eV": {"(+1/−1)": {"r²SCAN": 0.46, "HSE06": 1.41, "DD-PBE0": 1.89, "HISS": 1.94, "HSE06, relaxed": 1.42}, "(+1/0)": {"r²SCAN": 0.02, "HSE06": 1.07, "DD-PBE0": 1.52, "HISS": 1.39, "HSE06, relaxed": 1.09}, "(0/−1)": {"r²SCAN": 0.9, "HSE06": 1.75, "DD-PBE0": 2.25, "HISS": 2.48, "HSE06, relaxed": 1.76}}, "correlation_energy_U,_the_second_electron's_level_less_the_first's_eV": {"r²SCAN": 0.88, "HSE06": 0.68, "DD-PBE0": 0.72, "HISS": 1.09, "HSE06, relaxed": 0.67}, "stablest_of_these_charges_at_the_conduction_edge,_before_any_hop": {"r²SCAN": "−1", "HSE06": "−1", "DD-PBE0": "−1", "HISS": "−1", "HSE06, relaxed": "−1"}, "those_methods_agree_on_it": true, "formation_energy_of_this_site's_bare_vacancy,_before_any_settling_elsewhere,_by_charge_eV": {"+2": {"r²SCAN": 3.42, "HSE06": 3.78, "DD-PBE0": 4.56, "HISS": 5.11, "HSE06, relaxed": 3.86}, "0": {"r²SCAN": 3.49, "HSE06": 3.31, "DD-PBE0": 3.35, "HISS": 3.75, "HSE06, relaxed": 3.31}}, "energy_of_filling_it_from_½N₂,_with_electrons_at_the_conduction_edge_eV": {"from charge 0 to −1": {"r²SCAN": 0.87, "HSE06": 0.89, "DD-PBE0": 0.52, "HISS": 0.33, "HSE06, relaxed": 0.86}, "from charge +2 to −1": {"r²SCAN": 0.94, "HSE06": 0.42, "DD-PBE0": -0.69, "HISS": -1.04, "HSE06, relaxed": 0.31}}, "note_on_the_runs": "A run of rough relaxations has up to four, with the time of all and the steps of the longest.", "run_times": ["rough r²SCAN relaxations of a search, in our DFT code, 25 runs (161 atoms): 77 to 1,236 s each on 4 vCPUs (AMD EPYC, Intel Xeon).", "relaxations with a learned potential, and not DFT, 2 runs (161 atoms): 7 s each on one shared H100.", "r²SCAN relaxation and single point, in our DFT code, 5 runs (161 atoms): 136 to 217 s each on 8 vCPUs (AMD EPYC).", "single points in HSE06, DD-PBE0, HISS, with the search for lower states, in our DFT code, 3 runs (161 atoms): 49 to 95 s each on one H100.", "HSE06 relaxation and single point, in our DFT code, 3 runs (161 atoms): 26 to 49 s each on one H100.", "r²SCAN force constants by finite differences, in our DFT code, 3 runs (161 atoms): 254 to 691 s each on 8 vCPUs (AMD EPYC, Intel Xeon).", "the molecule N₂ in each method, with its modes, in our DFT code (2 atoms): 119 s on 8 vCPUs (AMD EPYC).", "the molecule O₂ in each method, in our DFT code (2 atoms): 48 s on one H200.", "rough r²SCAN relaxations of a search, in our DFT code (161 atoms): 73 s on 8 vCPUs (AMD EPYC).", "single points in HSE06, DD-PBE0, HISS, with the search for lower states, in our DFT code (161 atoms): 45 s on one H200.", "HSE06 relaxation and single point, in our DFT code (161 atoms): 20 s on one H200.", "single points in r²SCAN, HSE06, DD-PBE0, HISS, with the search for lower states, in our DFT code (161 atoms): 113 s on one H200.", "single points in HSE06, with the search for lower states, in our DFT code (161 atoms): 37 s on one H200."]}